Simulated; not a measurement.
{"formula": "PbYbF6", "space_group": "C2/m", "property": "Bader charges", "method": {"name": "r²SCAN, with Bader's analysis of the density", "program": "our DFT code", "known_error": "In our tests on over 100 crystals, our DFT code's and VASP's mean charges of an element differed by 0.01 e in the median, and by about 0.3 e at most, in perchlorates, where our DFT code's match a calculation with all the electrons."}, "notes": ["Sites are numbered by element in the order of the structure's list, and are given only where an element's atoms differ by 0.05 e or more.", "A Bader charge is not an oxidation state: in a salt it's usually smaller, and in an alloy it also counts how the atoms share the space.", "Our own script averages the atoms' charges, and gives any maximum of the density on a bond between two like atoms of a non-metal or metalloid to those atoms.", "The values leave out spin–orbit coupling.", "The remaining notes are on the crystal's structure and ground state.", "r²SCAN binds trivalent Yb too weakly, by about 0.6 eV for each Yb atom beyond its usual error, and divalent YbCl₂ by 0.4, in our tests against measurement. It also puts Yb's filled 4f levels too high, which narrows the gap of a compound of divalent Yb or closes it.", "Beside the open 4f shell of trivalent Ce, Eu or Yb, the gap in r²SCAN usually opens at the 4f levels, and was 4 to 8 times too narrow in our tests on five oxides.", "With spin–orbit coupling a gap in r²SCAN is usually too narrow, so it needn't be nearer the real one than the gap without.", "r²SCAN can choose the wrong magnetic order, or give one to a crystal that really has none."], "caution": "The crystal's structure or ground state is in some doubt; see the notes after the results.", "structure": {"cell": {"a": 10.18, "b": 6.125, "c": 10.651, "beta": 109.58}, "sites": [["Pb", "2a", 0, 0, 0], ["Pb", "2d", 0, 0.5, 0.5], ["Yb", "4i", 0.2449, 0, 0.7543], ["F", "4i", 0.1691, 0, 0.9323], ["F", "4i", 0.3125, 0, 0.5935], ["F", "8j", 0.0989, 0.247, 0.132], ["F", "8j", 0.1037, 0.2473, 0.683]], "relaxed_in": "r²SCAN", "starting_structure": "a calculated one from the Open Quantum Materials Database"}, "values": {"mean_charges_e": {"Pb": 2.11, "Yb": 2.34, "F": -0.74}, "charges_of_unlike_sites_e": {"Pb1": 2.55, "Pb2": 1.68, "F1": -0.7, "F2": -0.78, "F3": -0.71, "F4": -0.78}, "mean_basin_volumes_Å3": {"Pb": 18.0, "Yb": 12.6, "F": 17.9}}, "ground_state": {"method": "r²SCAN", "program": "our DFT code", "energy_above_hull_meV_per_atom": 128, "magnetic_order": "ferromagnetic", "kind_of_order_is_decided_in_this_method": false}, "notes_on_the_results": {"notes": ["The basins leave out 12% of the cell, where the density is under 0.001 electrons per bohr³.", "The remaining notes are on the crystal's structure and ground state.", "The crystal's relaxation began in space group Fm-3m with 8 atoms in the primitive cell, and didn't keep that symmetry.", "The magnetic order is undecided, since the lowest states are too close to rank with confidence.", "The gap depends on the order: in r²SCAN and on the same k-points, another state, with opposed spins and no net moment, has a gap that is 0.13 eV wider."]}, "run_times": {"this_property": ["Our DFT code, r²SCAN single point with Bader charges (32 atoms, 128 k-points, spin-polarised): 4.0 min on 16 vCPUs (Intel Xeon)."]}}